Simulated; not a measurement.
{"formula": "La3Zn3Sn2", "space_group": "Cmcm", "property": "orbital make-up of the electronic states", "method": {"name": "r²SCAN, with Löwdin's projections of the states", "program": "our DFT code", "known_error": "In our tests on 61 crystals, our DFT code and VASP agreed within 0.05 eV on a centre and 1 point on a share nine times in ten, but another choice of orbitals often changes a share by 10 to 60% of itself, and typically moves a centre by 0.1 eV, or by 0.3 for an early metal's d and 0.7 for a metal's p."}, "notes": ["Our DFT code projects the states on free atoms' orbitals, made orthogonal by Löwdin's method, and our own script averages over energy, so counts and shares are approximate.", "A shell's centre is the mean energy of the middle 80% of its filled states, over all its element's atoms, and its marks are the means around their 10% and 90% points. Its count includes its share of the bonds, so a formally empty shell has one too.", "In our tests against measurement (in arXiv:1505.05245 and arXiv:2007.11150), r²SCAN put the d states of Zn and Cd 1.6 to 3.2 eV too high.", "Energies are from the Fermi level, and states are counted down to −12 eV, or −17 for La 5d, Zn 3d, Sn 5s and Sn 5p. A shell may have gaps between its marks, so its centre is a mean and needn't be a level. Weight in a distant band can pull a mark far out, and the centre too.", "Densities of states are of both spins, and are converged to about 5%, except beside narrow peaks and in dips. Those at the Fermi level are averaged over about 0.1 eV, so beside a steep edge they take in its tail.", "The rest of the states lies in shells that aren't named, such as most elements' outer s, or in no orbital, as between the atoms. Most metals' empty p shells aren't projected on, so their neighbours' counts and shares take in part of that weight.", "The d shell of La is wide enough to take in part of the neighbours' states, so its weight in the filled states and at the Fermi level can be too high.", "The f shell of La is empty in the free atom, so its count is mixed in from other states, and its weight in the filled states and at the Fermi level depends much on the projection.", "These states are calculated without spin–orbit coupling, which would split Sn 5p."], "structure": {"cell": {"a": 4.468, "b": 11.946, "c": 16.401}, "sites": [["La", "4c", 0, 0.0654, 0.25], ["La", "8f", 0, 0.3594, 0.0941], ["Zn", "4c", 0, 0.7981, 0.25], ["Zn", "8f", 0, 0.0675, 0.0531], ["Sn", "8f", 0, 0.3452, 0.6145]], "relaxed_in": "r²SCAN", "starting_structure": "a guess, made by putting other elements into a known structure and scaling its cell"}, "values": {"filled_shells": {"La 5d": {"electrons_per_atom": 2.3, "centre_eV": -1.6, "lower_mark_eV": -5.8, "upper_mark_eV": -0.2}, "La 4f": {"electrons_per_atom": 0.1, "centre_eV": -1.26, "lower_mark_eV": -4.4, "upper_mark_eV": -0.2}, "Zn 3d": {"electrons_per_atom": 9.9, "centre_eV": -7.19, "lower_mark_eV": -7.7, "upper_mark_eV": -6.9}, "Sn 5s": {"electrons_per_atom": 1.4, "centre_eV": -7.4, "lower_mark_eV": -8.5, "upper_mark_eV": -3.7}, "Sn 5p": {"electrons_per_atom": 3.4, "centre_eV": -2.01, "lower_mark_eV": -4.7, "upper_mark_eV": -0.7}}, "states_at_the_fermi_level_per_eV_per_atom": 0.59, "mean_states_per_eV_per_atom_in_ranges_from_the_fermi_level": {"−1.5 to 0 eV": 0.73, "−0.3 to 0 eV": 0.78, "0 to 0.3 eV": 0.6, "0 to 1.5 eV": 0.61}, "shares_at_the_fermi_level_percent": {"La 5d": 72, "Sn 5p": 6, "La 4f": 4, "Zn 3d": 1, "the rest": 17}, "states_at_the_fermi_level_per_eV_per_atom_of_its_element": {"La 5d": 1.14, "La 4f": 0.062, "Zn 3d": 0.01, "Sn 5s": 0.01, "Sn 5p": 0.14}}, "ground_state": {"method": "r²SCAN", "program": "our DFT code", "energy_above_hull_meV_per_atom": 82, "magnetic_order": "none"}, "notes_on_the_results": {"notes": ["Within 1.5 eV of the Fermi level the density of states, per eV and atom and averaged over about 0.1 eV, is highest (1.10) at the upper end of that range. Within 1.5 eV of the Fermi level it is lowest (0.39) at +1.05 eV."]}, "run_times": {"this_property": ["Our DFT code, r²SCAN single point with density of states (16 atoms, 243 k-points, 1,024-point k-mesh for the density of states): 80 s on 16 vCPUs (AMD EPYC)."]}}